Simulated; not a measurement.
{"material": "amorphous SiO₂/largely crystalline HfO₂ with an oxide layer of 50% B and 50% Ra", "family": "dipole layers between amorphous silica and largely crystalline hafnia", "design": {"dopant": "Ra", "codopant": "B", "share": 50}, "added_cations_1e14_per_cm2": {"B": 3.63, "Ra": 3.63}, "method": "Learned potentials made this structure. NEP89 quenched the two films, and PET-MAD relaxed them, and then, with every mass set to 25 u, melted the middle of the stack at 5000 K, held it at 3200 K for 4.5 ps, cooled it to 1400 K in 9 ps and then to 100 K, and relaxed it. r²SCAN at 500 eV (PAW, Γ point, dipole correction) then relaxed it for up to 12 steps, towards 0.12 eV/Å. Atoms tagged 0 stayed where the potentials put them, and those tagged 2 moved as one body. The undoped stacks' and crystalline oxides' values were calculated beforehand in the DFT code, with the same PAW files. A threshold shift is the vacuum step of a blank, which is the same stack with a layer of HfO₂, less this stack's.", "check_against_measurements": "This method missed its check: for six elements, differences between mean shifts were 0.32 V off, where 0.25 was allowed and predicting no change gives 0.44. That supports a large change's direction, and not its size. The other quantities are unchecked. No measured shift was compared for B. No measured shift was compared for Ra.", "limits": "There is no silicon channel, gate metal or fixed charge, and the layer was put at the interface by hand. The potentials have no explicit long-range electrostatics. PET-MAD's energies favour large dipoles more than r²SCAN's do, so it probably exaggerates differences between layers. The slab's free faces can set its gap. The melt's height is fixed by an assumed volume for each oxide, which the added thickness mostly repeats.", "note": "This is one small glass. Its step scatters from glass to glass by 0.6 to 1.2 V, depending on the layer, so only the mean of many is a prediction. A state's shares are as the DFT code divides it among the atoms, and another division would give other shares.", "zero_of_the_shifts": "The blank only adds HfO₂ to HfO₂, which should shift nothing, yet its vacuum step lies 0.26 ± 0.05 V from that of the stack with no layer, for an unknown cause. So the zero of these shifts is unsure by about that much, and those from the blank were mostly more negative than the measured ones.", "threshold_shift_of_all_cells_V": {"mean": -0.933, "standard_error": 0.08, "cells": 128, "mean_from_the_stack_with_no_layer": -0.669}, "r2SCAN": {"vacuum_step_hafnia_less_silica_eV": -0.541, "slab_gap_eV": 4.416, "highest_filled_state_shares": {"O": 0.95, "Si": 0.0, "Hf": 0.04, "B": 0.0, "Ra": 0.0}, "lowest_empty_state_shares": {"O": 0.58, "Si": 0.04, "Hf": 0.28, "B": 0.01, "Ra": 0.1}, "threshold_shift_V": -1.099, "largest_force_left_eV_per_angstrom": 0.115, "dopants": {"B": {"effective_coordination_number": 2.94, "oxygen_bond_angstrom": 1.37, "share_of_its_oxygens_on_Si": 0.4, "share_of_its_oxygens_on_Hf": 0.2}, "Ra": {"effective_coordination_number": 5.54, "oxygen_bond_angstrom": 2.798, "share_of_its_oxygens_on_Si": 0.16, "share_of_its_oxygens_on_Hf": 0.74}}, "Si_O_Si_bridges": 45, "oxygens_on_one_Si": 6, "O_O_bonds": 0}, "HSE06_on_that_structure": {"vacuum_step_hafnia_less_silica_eV": -0.604, "slab_gap_eV": 5.415}, "structure_from_the_learned_potentials": {"cell_angstrom": [10.5, 10.5, 29.0], "elements": "O O Si O Si O Si O O O O Si O Si O O Si O O O O O O Si O O O O Si O O O Si Si Si O O Si O O Si O Si O O Si Si O O Si O Si Si O Si Si O O O O O O O O O O O Si O O Si Si O O Hf Hf O O O Hf Hf O O O O Hf Hf O Hf O Hf Hf O O O O O O O Hf Hf O O O O O O O O O Hf Hf O O O Hf Hf O O Hf O Hf O O O O Hf O Hf Hf O Hf Hf O O O O O Hf O Hf O O O O B O O O Ra B Ra Ra B O B O O O O Ra O", "tags": "000011001110110101010000001100001000010110110011101011110100011001001010111221221112122122212111212211112111122112121222212221112221122212121221111111111111111111", "positions_angstrom": [[2.664, 7.051, 7.306], [5.564, 3.476, 7.778], [6.219, 0.589, 6.808], [2.446, 10.055, 8.718], [4.344, 2.63, 11.602], [7.48, 9.729, 9.782], [6.163, 3.412, 6.277], [1.375, 8.033, 5.274], [8.902, 8.301, 11.521], [6.901, 6.441, 9.88], [1.905, 6.588, 13.776], [8.824, 4.387, 7.095], [5.429, 5.948, 12.074], [7.129, 1.297, 11.824], [7.292, 1.156, 7.92], [4.495, 3.364, 13.042], [5.41, 6.345, 5.784], [4.272, 6.92, 9.752], [6.736, 7.254, 5.474], [0.66, 8.926, 10.162], [0.376, 8.959, 7.525], [8.032, 5.595, 7.775], [9.531, 3.603, 8.336], [0.558, 3.048, 8.358], [3.46, 4.846, 8.356], [6.916, 9.828, 6.073], [5.528, 1.504, 11.632], [7.92, 1.639, 10.436], [0.179, 8.973, 5.927], [4.008, 6.889, 5.09], [3.392, 2.081, 8.378], [5.607, 4.732, 5.46], [1.356, 2.934, 11.475], [7.649, 8.38, 6.265], [3.836, 6.4, 8.233], [9.908, 4.815, 5.955], [5.872, 1.86, 5.811], [10.169, 7.756, 10.635], [5.21, 6.528, 7.382], [1.473, 4.4, 12.223], [9.381, 2.796, 13.109], [7.77, 8.082, 7.876], [5.595, 6.872, 10.734], [9.494, 6.915, 9.443], [9.162, 8.438, 5.628], [3.307, 0.58, 7.756], [8.024, 6.795, 8.79], [9.703, 2.778, 14.672], [0.104, 2.182, 12.199], [0.934, 4.253, 5.849], [2.77, 2.131, 11.614], [4.21, 3.451, 8.642], [8.178, 0.587, 9.206], [7.396, 10.27, 12.341], [0.711, 9.838, 8.835], [7.473, 9.073, 11.26], [0.987, 2.714, 5.228], [4.555, 3.492, 10.251], [1.383, 4.032, 7.379], [1.86, 5.415, 5.216], [4.829, 0.07, 7.504], [1.067, 3.052, 9.881], [9.78, 0.229, 9.094], [2.594, 0.757, 6.3], [7.766, 3.491, 6.296], [7.902, 2.094, 13.0], [0.278, 0.039, 5.42], [2.464, 6.873, 5.686], [6.061, 8.296, 11.376], [0.528, 1.597, 7.609], [0.982, 5.877, 12.659], [1.073, 1.298, 6.079], [2.292, 2.199, 18.011], [2.291, 7.143, 19.542], [8.689, 5.195, 19.778], [2.432, 8.704, 23.49], [0.962, 8.707, 22.096], [10.021, 6.837, 16.237], [8.933, 8.715, 21.889], [2.434, 1.702, 23.489], [8.972, 8.629, 19.707], [4.932, 1.721, 18.469], [7.583, 6.918, 20.132], [1.286, 10.456, 23.91], [7.644, 0.738, 18.745], [2.433, 5.2, 23.487], [10.35, 3.454, 22.374], [4.761, 5.282, 18.235], [7.687, 5.206, 23.474], [3.731, 6.953, 23.859], [5.096, 6.955, 22.384], [3.357, 1.773, 19.739], [3.73, 10.454, 23.864], [5.953, 5.66, 14.431], [9.834, 10.441, 20.27], [0.54, 9.679, 15.064], [8.933, 1.705, 21.892], [4.783, 3.572, 20.216], [0.965, 5.203, 22.091], [5.094, 10.454, 22.386], [3.339, 5.282, 19.746], [6.018, 0.461, 16.434], [5.002, 10.318, 20.255], [10.106, 6.885, 20.139], [3.679, 8.708, 21.904], [10.242, 8.635, 18.225], [7.23, 5.354, 18.154], [9.986, 5.108, 18.212], [2.253, 3.538, 20.137], [6.208, 8.706, 22.09], [5.097, 3.454, 22.383], [0.89, 3.508, 18.599], [9.99, 2.108, 18.005], [6.211, 1.703, 22.097], [10.104, 3.501, 20.263], [10.352, 6.955, 22.372], [3.451, 8.774, 19.825], [8.984, 6.958, 23.842], [6.54, 10.453, 23.908], [7.686, 8.706, 23.475], [8.936, 5.207, 21.889], [6.131, 7.005, 18.772], [1.286, 3.455, 23.91], [8.982, 10.458, 23.852], [3.682, 1.702, 21.903], [2.501, 10.442, 19.471], [0.688, 6.867, 18.108], [5.396, 1.844, 14.654], [7.688, 1.704, 23.479], [10.348, 10.458, 22.376], [3.731, 3.45, 23.859], [5.939, 10.348, 18.426], [8.999, 1.725, 19.735], [6.211, 5.206, 22.089], [6.541, 3.458, 23.905], [1.289, 6.952, 23.905], [4.796, 6.927, 20.278], [8.981, 3.456, 23.845], [0.776, 7.761, 15.118], [3.682, 5.201, 21.903], [5.974, 3.553, 18.557], [0.964, 1.706, 22.094], [6.542, 6.957, 23.903], [7.597, 3.366, 19.71], [4.718, 8.59, 18.201], [4.358, 2.694, 14.258], [7.291, 8.703, 18.41], [2.04, 5.113, 18.059], [9.0, 4.248, 12.415], [8.968, 0.488, 15.967], [6.294, 5.89, 13.173], [2.607, 0.507, 16.173], [3.637, 5.414, 15.619], [5.898, 1.736, 15.94], [10.003, 6.074, 13.44], [8.848, 5.515, 12.869], [0.714, 6.763, 11.357], [6.34, 2.873, 16.604], [7.682, 6.172, 12.944], [3.293, 2.858, 15.043], [8.36, 4.857, 15.799], [2.02, 7.585, 16.593]]}, "structure_after_r2SCAN": {"cell_angstrom": [10.5, 10.5, 29.0], "elements": "O O Si O Si O Si O O O O Si O Si O O Si O O O O O O Si O O O O Si O O O Si Si Si O O Si O O Si O Si O O Si Si O O Si O Si Si O Si Si O O O O O O O O O O O Si O O Si Si O O Hf Hf O O O Hf Hf O O O O Hf Hf O Hf O Hf Hf O O O O O O O Hf Hf O O O O O O O O O Hf Hf O O O Hf Hf O O Hf O Hf O O O O Hf O Hf Hf O Hf Hf O O O O O Hf O Hf O O O O B O O O Ra B Ra Ra B O B O O O O Ra O", "tags": "000011001110110101010000001100001000010110110011101011110100011001001010111221221112122122212111212211112111122112121222212221112221122212121221111111111111111111", "positions_angstrom": [[2.664, 7.051, 7.306], [5.564, 3.476, 7.778], [6.219, 0.589, 6.808], [2.446, 10.055, 8.718], [4.299, 2.678, 11.606], [7.464, 9.725, 9.759], [6.163, 3.412, 6.277], [1.375, 8.033, 5.274], [8.844, 8.312, 11.519], [6.858, 6.45, 9.859], [1.733, 6.664, 13.789], [8.824, 4.387, 7.095], [5.333, 5.962, 12.021], [7.075, 1.315, 11.834], [7.292, 1.156, 7.92], [4.434, 3.49, 12.987], [5.41, 6.345, 5.784], [4.237, 6.962, 9.725], [6.736, 7.254, 5.474], [0.628, 8.941, 10.168], [0.376, 8.959, 7.525], [8.032, 5.595, 7.775], [9.531, 3.603, 8.336], [0.558, 3.048, 8.358], [3.46, 4.846, 8.356], [6.916, 9.828, 6.073], [5.475, 1.542, 11.649], [7.872, 1.634, 10.437], [0.179, 8.973, 5.927], [4.008, 6.889, 5.09], [3.392, 2.081, 8.378], [5.607, 4.732, 5.46], [1.302, 2.961, 11.492], [7.649, 8.38, 6.265], [3.836, 6.4, 8.233], [9.908, 4.815, 5.955], [5.872, 1.86, 5.811], [10.122, 7.777, 10.643], [5.21, 6.528, 7.382], [1.391, 4.439, 12.207], [9.311, 2.842, 13.096], [7.77, 8.082, 7.876], [5.55, 6.889, 10.715], [9.466, 6.93, 9.443], [9.162, 8.438, 5.628], [3.307, 0.58, 7.756], [8.001, 6.793, 8.793], [9.618, 2.951, 14.646], [0.049, 2.205, 12.199], [0.934, 4.253, 5.849], [2.726, 2.168, 11.622], [4.21, 3.451, 8.642], [8.166, 0.591, 9.216], [7.301, 10.277, 12.314], [0.7, 9.84, 8.84], [7.42, 9.089, 11.246], [0.987, 2.714, 5.228], [4.54, 3.503, 10.237], [1.383, 4.032, 7.379], [1.86, 5.415, 5.216], [4.829, 0.07, 7.504], [1.057, 3.05, 9.878], [9.769, 0.242, 9.09], [2.594, 0.757, 6.3], [7.766, 3.491, 6.296], [7.866, 2.076, 13.006], [0.278, 0.039, 5.42], [2.464, 6.873, 5.686], [6.01, 8.313, 11.343], [0.528, 1.597, 7.609], [0.864, 5.897, 12.677], [1.073, 1.298, 6.079], [1.89, 2.347, 17.991], [1.919, 7.331, 19.512], [8.323, 5.391, 19.746], [2.019, 8.897, 23.469], [0.549, 8.9, 22.075], [9.759, 7.015, 16.183], [8.52, 8.908, 21.868], [2.021, 1.895, 23.468], [8.585, 8.839, 19.678], [4.538, 1.894, 18.38], [7.199, 7.11, 20.128], [0.874, 10.648, 23.889], [7.257, 0.855, 18.868], [2.02, 5.393, 23.466], [9.937, 3.646, 22.353], [4.406, 5.447, 18.238], [7.274, 5.398, 23.453], [3.318, 7.146, 23.838], [4.683, 7.147, 22.363], [2.984, 1.942, 19.685], [3.317, 10.646, 23.844], [5.736, 5.752, 14.41], [9.486, 10.628, 20.264], [0.327, 9.785, 14.992], [8.52, 1.897, 21.871], [4.409, 3.727, 20.188], [0.552, 5.396, 22.07], [4.681, 10.647, 22.365], [2.962, 5.466, 19.708], [5.796, 0.618, 16.424], [4.6, 10.536, 20.23], [9.716, 7.095, 20.115], [3.266, 8.901, 21.883], [9.819, 8.821, 18.174], [6.871, 5.53, 18.161], [9.623, 5.305, 18.19], [1.882, 3.717, 20.116], [5.796, 8.898, 22.069], [4.684, 3.646, 22.362], [0.529, 3.687, 18.582], [9.579, 2.315, 18.022], [5.798, 1.895, 22.076], [9.735, 3.708, 20.253], [9.939, 7.147, 22.351], [3.076, 8.96, 19.794], [8.571, 7.15, 23.821], [6.128, 10.645, 23.887], [7.273, 8.898, 23.454], [8.524, 5.399, 21.868], [5.773, 7.185, 18.768], [0.873, 3.647, 23.889], [8.569, 10.65, 23.831], [3.27, 1.894, 21.882], [2.118, 10.609, 19.44], [0.323, 7.064, 18.053], [5.339, 2.059, 14.64], [7.275, 1.896, 23.459], [9.935, 10.65, 22.356], [3.318, 3.643, 23.838], [5.567, 10.524, 18.39], [8.626, 1.92, 19.736], [5.798, 5.398, 22.068], [6.128, 3.651, 23.884], [0.876, 7.144, 23.884], [4.413, 7.12, 20.259], [8.568, 3.649, 23.824], [0.554, 7.887, 15.068], [3.27, 5.393, 21.882], [5.631, 3.734, 18.546], [0.552, 1.898, 22.074], [6.13, 7.149, 23.882], [7.226, 3.552, 19.715], [4.349, 8.794, 18.179], [4.28, 2.86, 14.226], [6.917, 8.87, 18.37], [1.675, 5.293, 18.031], [8.892, 4.23, 12.282], [8.788, 0.544, 16.14], [6.14, 5.902, 13.166], [2.428, 0.645, 16.123], [3.387, 5.556, 15.664], [5.743, 1.905, 15.95], [9.858, 6.026, 13.396], [8.718, 5.463, 12.815], [0.646, 6.78, 11.362], [6.173, 3.007, 16.662], [7.545, 6.098, 12.953], [3.198, 2.998, 14.984], [8.117, 4.949, 15.809], [1.723, 7.778, 16.599]]}, "run_times": ["melt and quench of 2 cells with the learned potential PET-MAD, 64 runs (162 atoms): 3,363 to 5,382 s each on 4 vCPUs (AMD EPYC).", "r²SCAN relaxation, 128 runs (162 atoms): 277 to 1,927 s each on 16 vCPUs (AMD EPYC, Intel Xeon).", "HSE06 single point, 4 runs (162 atoms): 402 to 919 s each on 16 vCPUs (AMD EPYC, Intel Xeon)."]}